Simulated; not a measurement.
{"formula": "C21H19P", "space_group": "P1", "property": "refractive index and optical absorption", "method": {"name": "r²SCAN+rVV10 by independent particles, moved to HSE06's gap, without excitons, local fields, phonons or spin–orbit coupling", "program": "dft", "known_error": "In our tests on three crystals of molecules or rare-gas atoms the refractive index was 6 to 9% too high, partly because their relaxed cells are denser than the measured ones."}, "notes": ["Local fields, which are strong in a molecule or a molecular ion, would lower the index most along its bonds, and can halve the birefringence.", "The onsets rest on HSE06's gap, which is too narrow in such crystals, and leave out excitons, which lower a real edge and so take back much of that error, or reverse it. In our two tests, that gap lay 0.3 and 0.4 eV above the measured edge of absorption.", "Coordinates of k are in the reciprocal axes of the conventional cell.", "The remaining notes are on the crystal's structure and ground state.", "In a crystal of molecules, the gap in r²SCAN+rVV10 was typically 35 to 45% narrower than by G₀W₀ in our tests."], "structure": {"cell": {"a": 5.526, "b": 8.069, "c": 8.996, "alpha": 102.17, "beta": 102.31, "gamma": 92.35}, "sites": [["C", "1a", 0, 0, 0], ["C", "1a", 0.0045, 0.1556, 0.9573], ["C", "1a", 0.0735, 0.7282, 0.3178], ["C", "1a", 0.1363, 0.7965, 0.4781], ["C", "1a", 0.2585, 0.3316, 0.5597], ["C", "1a", 0.3216, 0.2711, 0.418], ["C", "1a", 0.3343, 0.5153, 0.8231], ["C", "1a", 0.4049, 0.4645, 0.6744], ["C", "1a", 0.4688, 0.6045, 0.9626], ["C", "1a", 0.5311, 0.3436, 0.3834], ["C", "1a", 0.5698, 0.938, 0.8656], ["C", "1a", 0.5753, 0.093, 0.8215], ["C", "1a", 0.605, 0.2841, 0.2316], ["C", "1a", 0.6133, 0.538, 0.6378], ["C", "1a", 0.6734, 0.4786, 0.4955], ["C", "1a", 0.6926, 0.8645, 0.2982], ["C", "1a", 0.7531, 0.9309, 0.4582], ["C", "1a", 0.7819, 0.8899, 0.9558], ["C", "1a", 0.7917, 0.2022, 0.8673], ["C", "1a", 0.8518, 0.7622, 0.2258], ["C", "1a", 0.9758, 0.8972, 0.5485], ["H", "1a", 0.0214, 0.9494, 0.6736], ["H", "1a", 0.1673, 0.9628, 0.0683], ["H", "1a", 0.0943, 0.2738, 0.5838], ["H", "1a", 0.1742, 0.2403, 0.9931], ["H", "1a", 0.1981, 0.6471, 0.2644], ["H", "1a", 0.1438, 0.4721, 0.8206], ["H", "1a", 0.2069, 0.1656, 0.3336], ["H", "1a", 0.3097, 0.7687, 0.5469], ["H", "1a", 0.3727, 0.6244, 0.0577], ["H", "1a", 0.3992, 0.8542, 0.8308], ["H", "1a", 0.4093, 0.1289, 0.7515], ["H", "1a", 0.5068, 0.1625, 0.1651], ["H", "1a", 0.5204, 0.8936, 0.2288], ["H", "1a", 0.5678, 0.3766, 0.1581], ["H", "1a", 0.6278, 1.01, 0.5126], ["H", "1a", 0.7271, 0.6455, 0.7187], ["H", "1a", 0.8044, 0.2705, 0.2506], ["H", "1a", 0.7937, 0.3236, 0.8339], ["H", "1a", 0.8344, 0.5383, 0.47], ["P", "1a", 0.7933, 0.684, 0.0134]], "relaxed_in": "r²SCAN+rVV10", "starting_structure": "a measured one from the Crystallography Open Database"}, "values": {"refractive_index_at_long_wavelengths": 1.87, "electronic_permittivity": 3.49, "refractive_index_at_589_nm": 1.94, "refractive_index_at_589_nm_by_polarisation": {"at 19° from b": 1.83, "at 20° from a": 1.89, "at 36° from c": 2.09}, "birefringence_at_long_wavelengths": 0.209, "birefringence_at_589_nm": 0.258, "abbe_number": 16, "onset_of_direct_absorption_at_1_per_μm_eV": 3.74, "onset_above_band_gap_eV": 0.14, "onset_of_direct_absorption_at_10_per_μm_eV": 3.79, "direct_absorption_at_589_nm_per_μm": 0, "efficiency_of_an_ideal_solar_cell_0.5_μm_thick_by_direct_absorption_percent": 0.4}, "ground_state": {"method": "r²SCAN+rVV10", "program": "dft", "energy_above_hull_meV_per_atom": 160, "magnetic_order": "none"}, "notes_on_the_results": {"notes": ["Every transition is moved up by 0.75 eV, which makes the least direct gap 3.74 eV, as in HSE06. The band gap in HSE06 is 3.60 eV, and without phonons nothing is absorbed between the two.", "The transition across r²SCAN+rVV10's least direct gap, at the zone-boundary point k = (0.5, 0, −0.5), is weak: its Kane energy 2|p|²/m is 0.91 eV, as a mean over polarisations. The first transition at that point whose mean Kane energy is 1 eV or more lies 1.58 eV higher. But absorption is strong just above that gap, so the transition across the least direct gap doesn't describe the edge.", "Some polarisation reaches 1 per μm at 3.74 eV, and at 4.15 eV all of them do, a spread of 0.41 eV. The first polarisation lies at 39° from c and the last at 43° from b, 80° apart.", "Up to 11 eV, the mean ε₂, smoothed by 0.1 eV, has peaks of 2.2 at 4.0 eV, 2.1 at 4.5 eV and 5.7 at 6.1 eV.", "The remaining notes are on the crystal's structure and ground state.", "Its volume ends 6% smaller than in the measured structure from which it began. The calculation leaves out thermal and zero-point expansion."]}, "run_times": {"this_property": ["HSE06 single point with band energies (41 atoms, 24 k-points, bands at 6 k-points): 33 s on 16 vCPUs (AMD EPYC).", "r²SCAN+rVV10 single point with independent-particle optics (41 atoms, 45 k-points, 150 bands, k·p interpolation between the k-points): 30 s on 16 vCPUs (AMD EPYC).", "r²SCAN+rVV10 single point with independent-particle optics (41 atoms, 45 k-points, 1 k-point for the optics, 57 empty bands): 30 s on 16 vCPUs (AMD EPYC).", "Together these used 25 vCPU-minutes."]}}